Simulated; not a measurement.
{"formula": "VIr", "space_group": "Cmmm", "property": "vacancy", "of": {"defect": "V vacancy", "charge": 0}, "method": {"name": "r²SCAN supercell, relaxed in a fixed cell", "program": "dft", "known_error": "In 25 pure metals the vacancy's energy was 0.3 eV from the measured one on average and up to 1.1 eV off; no alloy or metallic compound was checked, and of magnetic compounds only two oxides, whose O vacancies were 0.3 and 0.9 eV too high."}, "notes": ["Those differ slightly, which adds to the error of any difference between the runs, and can by itself fail a check.", "It is in an antiferromagnetic supercell of 64 atoms that repeats every 10.5 Å.", "In the compound the chemical potential of V is at most its element's, and wherever it is lower, the vacancy costs less by as much.", "The values leave out spin–orbit coupling."], "caution": "The crystal's structure or ground state is in some doubt; see the notes after the results.", "structure": {"cell": {"a": 5.745, "b": 6.731, "c": 2.811}, "sites": [["V", "4g", 0.2034, 0, 0], ["Ir", "4j", 0, 0.2832, 0.5]], "relaxed_in": "r²SCAN", "starting_structure": "a measured one from the Crystallography Open Database"}, "values": {"formation_energy_with_its_atom_put_in_its_element_eV": 2.71, "the_same_with_no_atom_moved_eV": 3.23, "element_as": "bcc V (space group Im-3m)", "change_of_net_moment_muB": 2.1}, "ground_state": {"method": "r²SCAN", "program": "dft", "energy_above_hull_meV_per_atom": 0, "magnetic_order": "antiferromagnetic", "kind_of_order_is_decided_in_this_method": false}, "notes_on_the_results": {"notes": ["Relaxing moves the nearest atoms: 1 V by 0.23 Å inwards; 8 Ir by under 0.01 Å on average.", "A learned potential (PET-OMat) gave DFT its first guess, and found no other low minimum by pushing the atoms around this vacancy.", "The remaining notes are on the crystal's structure and ground state.", "The magnetic order is undecided, since the lowest states are too close to rank with confidence. DFT often gives a metal weak moments that the real one lacks, so this one's may not be real."]}, "run_times": {"this_property": ["The learned potential PET-OMat, relaxations of a supercell with a vacancy (63 atoms, 1 defect position): 26 s on 16 vCPUs (AMD EPYC).", "r²SCAN relaxation in a fixed cell, with its SCF unconverged (63 atoms, 16 k-points, spin-polarised): 13 min on 16 vCPUs (AMD EPYC).", "r²SCAN relaxation in a fixed cell (63 atoms, 16 k-points, spin-polarised, 5 steps): 55 min on 32 vCPUs (AMD EPYC).", "r²SCAN single point, 2 runs (spin-polarised): 18 s (4 atoms, 3,072 k-points) and 15 min (63 atoms, 192 k-points) on 16 vCPUs (AMD EPYC).", "r²SCAN single point (4 atoms, 256 k-points, spin-polarised): 12 s on 4 vCPUs (AMD EPYC).", "r²SCAN single point, with its SCF unconverged (63 atoms, 16 k-points, spin-polarised): 13 min on 16 vCPUs (AMD EPYC).", "r²SCAN single point (63 atoms, 16 k-points, spin-polarised): 24 min on 32 vCPUs (AMD EPYC).", "r²SCAN relaxation in a fixed cell (64 atoms, 16 k-points, spin-polarised, 5 steps): 2.5 min on 16 vCPUs (AMD EPYC).", "Together these used 54 vCPU-hours.", "Its runs, timed or not, include those on the perfect crystal, but not any shared ones behind its element's energy."]}}